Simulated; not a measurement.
{"series": "on hydroxylated rutile SnO₂(110), with 4.7 terminal OH and 4.7 bridging OH per nm²: first M(NMe₂)₃ binds at O–H and loses NMe₂ as HNMe₂; and in this step H₂O replaces the grafted group's NMe₂ with OH, releasing HNMe₂", "what_changes": "the central atom M", "about": "These values are gathered from the members' own records, and the series may have further members that aren't given here. A pair of members is compared in the methods that have both. The methods disagree on it if two put it in opposite orders, each by more than any stated margin, and it's otherwise too close to tell if one is within that margin. Signs are counted likewise. A percentage is null where the mean size is within the margin. Agreement between methods doesn't show that they're right.", "quantities": [{"quantity": "the barrier from the lowest earlier minimum on the surface to the saddle, in eV", "methods_and_checks": ["Plane-wave PAW DFT on slabs in the DFT code, with no zero-point terms. A learned potential proposed the structures, r²SCAN+rVV10 converged them, and any other method is a single point on those. This sort of step missed our check against measurements. Against 4 measured apparent activation energies, of silanes with silica's OH and of water with Al–CH₃, with zero-point terms added, r²SCAN+rVV10 was off by 0.27 eV on average (31% of their mean size), and too low in 2. On the same structures the error was 0.26 eV (30%) in HSE06-D3(BJ), 0.28 eV (33%) in rev-vdW-DF2, 0.48 eV (56%) in RPBE. Of 5 differences over 0.3 eV between those cases, r²SCAN+rVV10 had the right sign in 3, and was off by 0.45 eV (55%) on average. One reference was measured in supercritical CO₂, and one is our slope through two measured rates. No barrier of a metal precursor, or on a nitride, was checked. As a rough test of energies, one molecule's ligand exchanges in r²SCAN+rVV10 released this share of a whole cycle's measured heat, which includes the film's condensation: 72% for Al₂O₃. RPBE has no dispersion term, so can put a state that dispersion binds, as it does a large adsorbed molecule, far too high. The methods' agreement is therefore also counted without it."], "members": [{"member": "Ga", "note": "Its own record lists a doubt. It counts from a metastable form of the surface, which other members may not. Its largest rise ends at a product far above its lowest.", "HSE06-D3(BJ)": 0.46, "rev-vdW-DF2": 0.37, "RPBE": 0.52}, {"member": "In", "note": "Its own record lists a doubt. A ligand on its prepared surface had taken a further hydrogen.", "r²SCAN+rVV10": 0.51, "HSE06-D3(BJ)": 0.49, "rev-vdW-DF2": 0.48, "RPBE": 0.3}]}, {"quantity": "the largest rise on the whole way from the reactants to the products, any desorption included, in eV", "methods_and_checks": ["Plane-wave PAW DFT on slabs in the DFT code, with no zero-point terms. A learned potential proposed the structures, r²SCAN+rVV10 converged them, and any other method is a single point on those. This sort of step missed our check against measurements. Against 4 measured apparent activation energies, of silanes with silica's OH and of water with Al–CH₃, with zero-point terms added, r²SCAN+rVV10 was off by 0.27 eV on average (31% of their mean size), and too low in 2. On the same structures the error was 0.26 eV (30%) in HSE06-D3(BJ), 0.28 eV (33%) in rev-vdW-DF2, 0.48 eV (56%) in RPBE. Of 5 differences over 0.3 eV between those cases, r²SCAN+rVV10 had the right sign in 3, and was off by 0.45 eV (55%) on average. One reference was measured in supercritical CO₂, and one is our slope through two measured rates. No barrier of a metal precursor, or on a nitride, was checked. As a rough test of energies, one molecule's ligand exchanges in r²SCAN+rVV10 released this share of a whole cycle's measured heat, which includes the film's condensation: 72% for Al₂O₃. RPBE has no dispersion term, so can put a state that dispersion binds, as it does a large adsorbed molecule, far too high. The methods' agreement is therefore also counted without it."], "members": [{"member": "Ga", "note": "Its own record lists a doubt. It counts from a metastable form of the surface, which other members may not. Its largest rise ends at a product far above its lowest.", "r²SCAN+rVV10": 2.0, "HSE06-D3(BJ)": 1.95, "rev-vdW-DF2": 1.81, "RPBE": 0.9}, {"member": "In", "note": "Its own record lists a doubt. A ligand on its prepared surface had taken a further hydrogen.", "r²SCAN+rVV10": 0.9, "HSE06-D3(BJ)": 0.8, "rev-vdW-DF2": 0.76, "RPBE": 0.3}], "agreement": {"margin": 0.03, "all methods but RPBE": {"on_each_member's_sign": {"agree": 2, "disagree": 0}, "on_each_pair's_order": {"agree": 1, "disagree": 0}}, "all methods": {"on_each_member's_sign": {"agree": 2, "disagree": 0}, "on_each_pair's_order": {"agree": 1, "disagree": 0}}, "HSE06-D3(BJ) against r²SCAN+rVV10": {"on_each_member's_sign": {"agree": 2, "disagree": 0}, "on_each_pair's_order": {"agree": 1, "disagree": 0}, "mean_difference": -0.075, "mean_absolute_difference_as_percent_of_the_mean_size": 5.2, "mean_absolute_difference_in_changes_between_members_as_percent_of_their_mean_size": 4.5}, "rev-vdW-DF2 against r²SCAN+rVV10": {"on_each_member's_sign": {"agree": 2, "disagree": 0}, "on_each_pair's_order": {"agree": 1, "disagree": 0}, "mean_difference": -0.165, "mean_absolute_difference_as_percent_of_the_mean_size": 11.4, "mean_absolute_difference_in_changes_between_members_as_percent_of_their_mean_size": 4.5}, "RPBE against r²SCAN+rVV10": {"on_each_member's_sign": {"agree": 2, "disagree": 0}, "on_each_pair's_order": {"agree": 1, "disagree": 0}, "mean_difference": -0.85, "mean_absolute_difference_as_percent_of_the_mean_size": 58.6, "mean_absolute_difference_in_changes_between_members_as_percent_of_their_mean_size": 45.5}}}]}